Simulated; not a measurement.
{"formula": "BaAu4Sn", "space_group": "Cmcm", "property": "electric field gradients and quadrupole couplings", "method": {"name": "r²SCAN", "program": "dft", "known_error": "These runs use's own PAW data, which differ from the ground state's."}, "notes": ["The gradients are for atoms at rest. Vzz is the tensor's principal value of largest size. A coupling is the size of eQVzz/h, for the isotope's tabulated quadrupole moment Q (Stone, IAEA, INDC(NDS)-0833, 2021). A site's number counts its element's sites in the structure's order.", "Spin–orbit coupling is left out, which can move the gradients at and beside Au and Sn. In our tests it moved some heavy elements' by next to nothing, and Bi's in Bi₂Se₃ by over half."], "caution": "Some of these results are doubtful; see the notes after them.", "structure": {"cell": {"a": 5.354, "b": 16.01, "c": 7.125}, "sites": [["Ba", "4c", 0, 0.3961, 0.25], ["Au", "4a", 0, 0, 0], ["Au", "4c", 0, 0.6131, 0.25], ["Au", "8f", 0, 0.2281, 0.5574], ["Sn", "4c", 0, 0.1281, 0.25]], "relaxed_in": "r²SCAN", "starting_structure": "a calculated one from the Alexandria database"}, "values": {"sites": {"Ba": {"Vzz_1e21_V_per_m2": -2.26, "asymmetry": 0.39, "isotope": "137Ba", "quadrupole_coupling_size_MHz": 12.9, "highest_NQR_line_MHz": 6.61}, "Au1": {"Vzz_1e21_V_per_m2": -21.3, "asymmetry": 0.03, "Vzz_axis": "towards a neighbouring Sn", "isotope": "197Au", "quadrupole_coupling_size_MHz": 282, "highest_NQR_line_MHz": 141}, "Au2": {"Vzz_1e21_V_per_m2": 20.3, "asymmetry": 0.51, "Vzz_axis": "along c", "isotope": "197Au", "quadrupole_coupling_size_MHz": 268, "highest_NQR_line_MHz": 140}, "Au3": {"Vzz_1e21_V_per_m2": 14.5, "asymmetry": 0.87, "Vzz_axis": "at 75° to its shortest bond (to Sn)", "isotope": "197Au", "quadrupole_coupling_size_MHz": 191, "highest_NQR_line_MHz": 107}, "Sn": {"Vzz_1e21_V_per_m2": null}}}, "ground_state": {"method": "r²SCAN", "program": "dft", "energy_above_hull_meV_per_atom": 88, "magnetic_order": "none"}, "notes_on_the_results": {"notes": ["In 10²¹ V/m², Vzz comes out as +2.6 (asymmetry 0.02) at Sn. That isn't given as a value, since it changes much with the k-points.", "By Löwdin's projections in the DFT code, Au1's d orbitals hold 9.75 electrons, and dxy + dx²−y² − (dxz + dyz)/2 − dz² is +0.09, with z along the axis of Vzz; Au2's d orbitals hold 9.72 electrons, and dxy + dx²−y² − (dxz + dyz)/2 − dz² is −0.05, with z along the axis of Vzz; Au3's d orbitals hold 9.74 electrons, and dxy + dx²−y² − (dxz + dyz)/2 − dz² is −0.03, with z along the axis of Vzz. These counts move charge from anions to cations, so they compare only between sites with like neighbours, and to about 0.03 electron. A positive imbalance makes Vzz more positive, but uneven p orbitals, which aren't counted, often outweigh it.", "The gradient at Au1, Au2 and Au3 is less sure than the known error says. Those of linear gold(I) were 11 to 38% too small, and those of square-planar gold(III) up to 1.9 mm/s off, most of all where the measured one is near zero.", "At Ba, a coarser mesh of k-points may change the gradient by up to a quarter, or by 0.04 × 10²¹ V/m² where it is small.", "Where the asymmetry is near 1, Vzz's sign and axis say little."]}, "run_times": {"this_property": ["r²SCAN single point with electric field gradients (12 atoms, 576 k-points): 2.3 min on 4 vCPUs (Intel Xeon).", "r²SCAN single point with electric field gradients on a coarser k-mesh as a check (12 atoms, 270 k-points): 58 s on 4 vCPUs (Intel Xeon).", "r²SCAN single point (12 atoms, 270 k-points): 1.8 min on 4 vCPUs (Intel Xeon).", "Together these used 20 vCPU-minutes."]}}